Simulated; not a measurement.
{"material": "amorphous Ge₃₃Se₆₇", "family": "selector and phase-change alloys", "design": {"base": "Se", "second": "Ge", "second_percent": 33, "third": null, "third_percent": 0, "fourth": null, "fourth_percent": 0}, "nominal_atomic_percent": {"Ge": 33.0, "Se": 67.0}, "method": "One cell of this glass, which learned potentials quenched from the melt and DFT then relaxed. One cell's values scatter about the glass's. The melts were cooled under a load, which was chosen to bring six trial glasses near their measured densities. So fast a quench leaves more disorder than a real glass has, and the composition may really crystallise or unmix. VASP then calculated the cells in r²SCAN+rVV10 at one k-point, without spin. A cell counts as relaxed if no force is over 0.15 eV/Å. A learned potential proposes how the ions follow a strain or a field, and directions in which it slides are pinned. That can leave one cell's modulus a fifth too high. The moduli are Voigt's averages, an upper bound. Neighbours are counted within 0.4 Å of the sum of their covalent radii but not across four-membered rings, and their means are over the atoms. The mean bond length averages each kind of bond's median. The formation energy is from the elements' crystals and molecules, whose runs had their own cutoff and k-meshes, with no correction. The electrons' responses are plain r²SCAN's. The spectrum is of independent electrons on a finer mesh, with the empty bands raised by HSE06's shift. Tauc's line is fitted where α is 100,000 to 400,000 per cm. The index is at 1550 nm, from that spectrum alone. The index leaves out the defects' absorption, below the Tauc gap or under 0.25 eV in r²SCAN. A nearly gapless cell's index can be a fifth from the others'.", "check_against_measurements": {"summary": "Against measurements on chalcogenide films and glasses, this method's mean error, and its root-mean-square error in a change, were: density 3% low and 4% (32 cases, and 1 with no value); Young's modulus 14% low and 20% (32 cases); index 7% high and 11% (18 cases); dielectric constant κ 4% high and 24% (8 cases, and 2 with no value); Tauc gap 22% low and 29% (27 cases). Over amorphous materials of all sorts, they were 1% high and 2% for 50 bond lengths, and 1% high and 13% for 53 coordination numbers. Between like materials the Tauc gap did no better than predicting no change. There were too few cases to judge dielectric constant κ. No formation energy or thermal conductivity was compared.", "properties": {"density": {"bar": "met", "least_change_taken_as_resolved": "10%"}, "Young's modulus": {"bar": "missed, with an error in a change of 20%, against a bar of 13% and 44% for predicting no change", "least_change_taken_as_resolved": "22%"}, "refractive index": {"bar": "missed, with an error in a change of 11%, against a bar of 3.5% and 22% for predicting no change", "least_change_taken_as_resolved": "13%"}, "mean bond length": {"bar": "missed, with an error in a change of 2.7% among films, against a bar of 2% and 22% for predicting no change", "least_change_taken_as_resolved": "4%"}, "mean coordination number": {"bar": "missed, with an error in a change of 13% (15% among films), against a bar of 10% and 69% for predicting no change", "least_change_taken_as_resolved": "17%"}}, "failed": {"Tauc gap, between like materials": "an error in a change of 29%, against a bar of 9% and 24% for predicting no change"}}, "atoms_in_the_cell": {"Ge": 33, "Se": 67}, "density_g_per_cm3": 4.105, "youngs_modulus_gpa": 14.386, "mean_coordination": 2.66, "mean_bond_length_angstrom": 2.384, "formation_energy_ev_per_atom": -0.183, "static_dielectric_constant": 8.169, "refractive_index": 2.458, "tauc_gap_ev": 1.434, "bulk_modulus_gpa": 12.47, "shear_modulus_gpa": 5.501, "electronic_dielectric_constant": 5.877, "hse06_gap_between_levels_at_gamma_ev": 1.803, "failures": [], "structure_from_the_learned_potential": {"cubic_cell_side_angstrom": 14.514, "positions_angstrom": {"Ge": [[1.361, 5.015, 5.699], [3.937, 0.758, 12.95], [10.156, 8.296, 12.164], [0.96, 2.784, 2.742], [12.076, 8.784, 0.563], [6.67, 5.993, 6.865], [8.376, 12.885, 4.132], [11.336, 0.425, 11.369], [7.07, 4.874, 0.171], [1.307, 8.357, 0.148], [3.516, 10.03, 2.828], [13.357, 10.142, 2.96], [2.037, 12.078, 7.838], [8.406, 11.414, 7.371], [10.118, 2.639, 13.881], [0.039, 6.888, 8.403], [13.799, 14.052, 8.465], [12.745, 1.958, 0.538], [8.619, 4.623, 3.451], [6.358, 11.519, 1.333], [0.39, 0.692, 12.278], [8.088, 6.121, 11.395], [8.476, 1.371, 4.806], [4.497, 9.081, 14.002], [2.734, 14.424, 9.723], [11.357, 6.527, 9.055], [13.903, 12.719, 5.373], [13.584, 7.916, 11.906], [3.657, 6.967, 5.088], [9.923, 4.523, 6.644], [9.882, 13.256, 9.217], [2.415, 7.235, 10.869], [3.434, 3.457, 0.953]], "Se": [[10.231, 14.271, 4.574], [10.228, 5.909, 12.394], [14.328, 11.368, 7.302], [10.572, 11.176, 8.339], [1.018, 4.743, 8.005], [6.708, 10.371, 8.646], [11.456, 3.937, 0.843], [12.149, 8.106, 2.837], [5.897, 4.804, 8.829], [13.394, 10.779, 0.664], [13.218, 13.586, 11.96], [1.233, 12.638, 3.828], [6.572, 5.03, 4.687], [12.722, 7.621, 7.193], [1.305, 7.365, 5.204], [9.531, 13.416, 11.556], [10.758, 4.774, 4.444], [14.249, 2.659, 13.348], [11.598, 4.182, 8.204], [1.426, 4.68, 1.399], [8.325, 10.741, 5.117], [8.496, 12.409, 1.806], [2.726, 14.334, 7.356], [5.645, 0.199, 14.473], [4.794, 0.464, 10.738], [4.567, 7.926, 3.092], [4.899, 11.95, 3.186], [1.272, 10.267, 4.005], [8.259, 2.422, 2.715], [3.372, 7.042, 14.043], [2.079, 12.192, 10.198], [1.647, 8.479, 8.817], [13.044, 6.905, 13.979], [7.896, 4.287, 9.875], [8.668, 6.022, 1.521], [6.261, 6.202, 12.911], [11.433, 0.563, 8.91], [13.885, 1.025, 2.334], [2.038, 13.91, 13.395], [8.514, 2.577, 6.858], [8.036, 13.737, 7.846], [10.915, 0.498, 0.069], [3.056, 1.671, 2.493], [4.984, 7.69, 6.925], [7.775, 2.803, 13.735], [3.578, 10.731, 6.669], [13.643, 5.977, 10.52], [2.831, 10.497, 0.565], [4.599, 10.161, 11.909], [12.085, 11.567, 4.376], [14.373, 3.517, 4.708], [6.618, 14.354, 4.766], [8.264, 8.436, 10.774], [5.307, 12.002, 7.66], [6.54, 9.226, 0.728], [5.307, 4.666, 1.752], [1.089, 1.584, 10.184], [3.662, 3.091, 13.123], [3.574, 4.583, 4.999], [9.891, 9.273, 14.32], [11.971, 9.416, 11.112], [10.906, 2.733, 11.617], [5.883, 12.484, 13.724], [1.098, 9.122, 12.205], [13.504, 0.354, 6.101], [4.678, 8.25, 10.558], [8.914, 6.689, 7.137]]}}, "structure_relaxed_by_dft": {"cubic_cell_side_angstrom": 14.597, "positions_angstrom": {"Ge": [[1.688, 5.05, 5.827], [4.005, 0.756, 12.992], [10.203, 8.357, 11.946], [1.093, 2.834, 2.799], [11.78, 9.015, 0.407], [6.89, 6.001, 6.856], [8.229, 12.978, 4.181], [11.527, 0.382, 11.365], [7.199, 4.889, 0.147], [1.377, 8.302, 0.296], [3.543, 9.945, 3.362], [12.833, 10.164, 3.039], [1.921, 12.142, 7.844], [8.17, 11.536, 7.507], [10.33, 2.685, 13.874], [0.194, 6.946, 8.475], [14.046, 14.233, 8.211], [12.893, 2.017, 0.58], [8.865, 4.691, 3.451], [6.362, 11.613, 1.354], [0.472, 0.666, 12.44], [8.183, 6.067, 11.405], [8.576, 1.395, 4.826], [4.434, 9.229, 14.285], [2.677, 14.488, 9.819], [11.598, 6.533, 9.034], [13.621, 12.672, 5.295], [13.675, 8.038, 11.97], [4.02, 6.96, 4.993], [10.182, 4.549, 6.634], [9.814, 13.312, 9.332], [2.444, 7.33, 11.032], [3.541, 3.436, 0.909]], "Se": [[10.175, 14.226, 4.698], [10.354, 6.016, 12.416], [14.185, 11.634, 7.428], [10.307, 11.147, 8.526], [1.24, 4.804, 8.13], [6.47, 10.571, 8.862], [11.627, 4.039, 0.733], [11.509, 8.238, 2.639], [6.065, 4.787, 8.767], [12.974, 11.033, 0.813], [13.363, 13.663, 12.125], [0.671, 12.313, 3.622], [6.867, 4.777, 4.788], [12.995, 7.627, 7.187], [1.65, 7.357, 5.255], [9.656, 13.552, 11.692], [10.995, 4.95, 4.441], [14.472, 2.65, 13.522], [11.889, 4.187, 8.172], [1.596, 4.744, 1.476], [7.956, 10.872, 5.266], [8.521, 12.451, 1.885], [2.498, 14.459, 7.43], [5.764, 0.254, 14.471], [4.803, 0.355, 10.764], [5.018, 7.978, 3.121], [4.906, 12.015, 3.135], [0.493, 9.968, 3.831], [8.671, 2.463, 2.718], [3.48, 7.089, 14.198], [1.958, 12.244, 10.221], [1.729, 8.596, 8.973], [12.934, 7.151, 14.041], [8.017, 4.223, 9.892], [8.772, 6.08, 1.503], [6.388, 6.264, 12.988], [11.528, 0.351, 8.924], [13.9, 1.22, 2.509], [2.144, 13.922, 13.454], [8.892, 2.545, 6.897], [7.963, 13.881, 7.987], [11.053, 0.561, 0.1], [3.086, 1.595, 2.35], [5.252, 7.728, 6.91], [8.014, 2.943, 13.6], [3.495, 10.926, 6.561], [13.795, 6.059, 10.588], [2.743, 10.402, 0.917], [4.483, 10.314, 12.157], [11.684, 11.416, 4.701], [0.194, 3.481, 4.893], [6.595, 0.026, 4.714], [8.336, 8.306, 10.505], [5.108, 12.165, 7.796], [6.583, 9.337, 0.702], [5.489, 4.49, 1.754], [1.19, 1.654, 10.412], [3.686, 3.099, 13.148], [3.875, 4.559, 5.102], [9.709, 9.473, 13.976], [12.097, 9.499, 11.012], [11.147, 2.697, 11.607], [5.927, 12.582, 13.792], [1.125, 9.174, 12.394], [13.439, 0.308, 5.876], [4.667, 8.433, 10.795], [9.125, 6.692, 7.14]]}}, "run_times": ["melt and quench on a learned NEP in LAMMPS, and an anneal on PET-MAD-S 1.6, 6 runs (100 atoms): 841 to 911 s each on 4 vCPUs (AMD EPYC).", "r²SCAN+rVV10 relaxation in VASP, 6 runs (100 atoms): 719 to 3,227 s each on 16 vCPUs (AMD EPYC, Intel Xeon).", "r²SCAN response to a field in VASP, 4 runs (100 atoms): 1,392 to 2,460 s each on 16 vCPUs (AMD EPYC).", "r²SCAN+rVV10 force constants in VASP, 4 runs (100 atoms): 354 to 859 s each on 16 vCPUs (AMD EPYC, Intel Xeon).", "r²SCAN+rVV10 elastic constants in VASP, 6 runs (100 atoms): 725 to 1,510 s each on 16 vCPUs (AMD EPYC, Intel Xeon).", "HSE06 levels in VASP, 4 runs (100 atoms): 120 to 255 s each on 16 vCPUs (AMD EPYC).", "r²SCAN optical spectrum in VASP, 4 runs (100 atoms): 504 to 810 s each on 16 vCPUs (AMD EPYC, Intel Xeon)."]}